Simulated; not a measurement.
{"formula": "GdMgB5O10", "space_group": "P2_1/c", "property": "magnetic ground state among collinear orders", "method": {"name": "r²SCAN", "program": "dft", "known_error": "On compounds whose moments are Gd's in our tests, it told rightly whether a magnet has a net moment or is an antiferromagnet in 74 of 88, and gave a net moment to 14 of the 68 antiferromagnets. Its competing phases and elements may have used any of our builds. Put on one zero, their energies agreed within 0.13 meV per atom in nine of ten, but about one magnetic run in fifty ended in another state."}, "notes": ["The moments are spins alone, and a site's is that within a sphere whose radius is about 0.4 of its atom's shortest bond.", "The gap in r²SCAN is typically 20 to 30% too narrow, by our tests."], "caution": "Some of these results are doubtful; see the notes after them.", "structure": {"cell": {"a": 8.622, "b": 7.583, "c": 12.383, "beta": 130.95}, "sites": [["Gd", "4e", 0.0514, 0.1885, 0.2373], ["Mg", "4e", 0.4775, 0.5899, 0.8738], ["B", "4e", 0.0912, 0.672, 0.6074], ["B", "4e", 0.1542, 0.5973, 0.9996], ["B", "4e", 0.2745, 0.0312, 0.053], ["B", "4e", 0.3471, 0.5788, 0.2624], ["B", "4e", 0.4799, 0.1886, 0.9129], ["O", "4e", 0.026, 0.7258, 0.9837], ["O", "4e", 0.0881, 0.1045, 0.9149], ["O", "4e", 0.1169, 0.5443, 0.8808], ["O", "4e", 0.2034, 0.7146, 0.2357], ["O", "4e", 0.2346, 0.5269, 0.6473], ["O", "4e", 0.3163, 0.5352, 0.1322], ["O", "4e", 0.3166, 0.0859, 0.8076], ["O", "4e", 0.3238, 0.6283, 0.5085], ["O", "4e", 0.4264, 0.1497, 0.4277], ["O", "4e", 0.4471, 0.1517, 0.1297]], "relaxed_in": "r²SCAN", "starting_structure": "a calculated one from the Materials Project"}, "values": {"magnetic_order": "antiferromagnetic", "kind_of_order_is_decided_in_this_method": false, "net_moment_μB_per_formula_unit": 0.0, "site_moments_μB": {"Gd": [6.87, -6.87]}, "list_of_orders": [{"order": "the ground state's order (spins opposed in all of the Gd–Gd pairs at 3.95 Å, all at 6.06 Å and none at 6.60 Å)", "energy_meV_per_magnetic_atom": -0.3}, {"order": "spins opposed in all of the Gd–Gd pairs at 3.95 Å, all at 6.06 Å and all at 6.60 Å", "energy_meV_per_magnetic_atom": -0.3}, {"order": "spins opposed in all of the Gd–Gd pairs at 3.95 Å, none at 6.06 Å and none at 6.60 Å", "energy_meV_per_magnetic_atom": -0.3}, {"order": "spins opposed in all of the Gd–Gd pairs at 3.95 Å, none at 6.06 Å and all at 6.60 Å", "energy_meV_per_magnetic_atom": -0.3}, {"order": "parallel spins", "energy_meV_per_magnetic_atom": 0}]}, "ground_state": {"method": "r²SCAN", "program": "dft", "energy_above_hull_meV_per_atom": 0}, "notes_on_the_results": {"notes": ["By their coarse meshes of k-points, the list's energies can be several meV off.", "The lowest orders that were compared lie within 1 meV per magnetic atom of each other, so in this method the crystal would order only below about 10 K, if at all, unless other pairs of spins couple more strongly.", "The magnetic order is undecided, since the lowest states are too close to rank with confidence. One of them has a net moment of 3.5 μB per formula unit, and the values are for another. Spins are opposed in all of the Gd–Gd pairs at 3.95 Å. The spins form alternating (012) layers, 1.8 to 2.2 Å apart.", "This is the lowest state found from 14 collinear starts. The list's distances and energies, per Gd, are from rougher runs with fewer k-points, on the structure relaxed from parallel spins. With the full k-points, and relaxed only where that promised a gain, this state lies 0.3 meV per Gd below parallel spins. Relaxing this order promised next to no gain, so its structure is the one to which the parallel start relaxed. The list leaves out further states, from −0.1 up."]}}